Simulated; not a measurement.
{"formula": "As2S3", "space_group": "P2_1/c", "property": "sound speeds, the Debye temperature, and rough estimates of the thermal conductivity", "method": {"name": "Christoffel's equation for sound, starting from the crystal as relaxed in MS2", "program": "VASP 6.6.1", "run_in": "MS2", "by_quantity": ["Debye temperature, longitudinal speed of sound, transverse speed of sound: MS2, from the elastic constants"], "in_general": "The elastic constants, from strained cells in the ground state's own method, give the speeds and the Debye temperature. Cahill's model gives the conductivity of a glass, and Slack's formula a rough one for the crystal, with no scattering calculated and the anharmonicity guessed from Poisson's ratio. In our test on 51 measured crystals, with r²SCAN's elastic constants, Slack's was typically off by a factor of 2.6, either way. The ground state's own program gives the stresses. Our own scripts fit the elastic constants to them, and apply the published formulas.", "caveats": ["MS2 has no long-range dispersion forces, so any speed that rests on contacts between neutral layers, chains or molecules is unsure."]}, "notes": ["MS2 has no long-range dispersion forces, so any speed that rests on contacts between neutral layers, chains or molecules is unsure."], "values": {"longitudinal_sound_speed_of_a_polycrystal_in_km/s": 2.7, "shear_sound_speed_of_a_polycrystal_in_km/s": 1.62, "Debye_mean_of_the_sound_speeds_in_km/s": 1.47, "highest_sound_speed_in_any_direction_in_km/s": 5.1, "lowest_sound_speed_in_any_direction_in_km/s": 0.74, "acoustic_impedance_of_a_polycrystal_in_MRayl": 8.4, "Debye_temperature_from_the_elastic_constants_in_K": 148, "least_lattice_thermal_conductivity_at_300_K_by_Cahill's_model_in_W/(m_K)": 0.37, "lattice_thermal_conductivity_at_300_K_by_Slack's_formula_in_W/(m_K)": 0.4}, "structure": {"cell": {"a": 4.482, "b": 10.354, "c": 12.083, "beta": 111.41}, "sites": [["As", "4e", 0.0897, 0.311, 0.2341], ["As", "4e", 0.3757, 0.1792, 0.0203], ["S", "4e", 0.0458, 0.7205, 0.1197], ["S", "4e", 0.1735, 0.1202, 0.1596], ["S", "4e", 0.3889, 0.6336, 0.9026]], "relaxed_in": "MS2", "starting_structure": "a measured one from the Crystallography Open Database"}, "notes_on_the_results": {"notes": ["Sound, from the elastic constants by VASP's MS2: in a polycrystal 2.70 km/s lengthwise and 1.62 in shear, from a bulk modulus of 11.8 GPa, a shear modulus of 8.2 GPa and a density of 3.13 g/cm³. Its acoustic impedance is 8.4 MRayl.", "The three waves' speeds in km/s are 2.72, 2.49 and 0.75 along a; 1.67, 1.43 and 0.74 along b; 4.96, 2.49 and 1.30 along c. Over all directions they range from 0.74 to 5.10.", "Debye temperature: 148 K, from a mean speed of 1.47 km/s, which is over the single crystal's directions and weights the slowest waves most.", "Cahill's model gives 0.37 W/(m K) at 300 K for the conductivity that its lattice would have as a glass, which is roughly the least that it could have.", "Slack's formula gives 0.38 W/(m K) at 300 K, for 20 atoms in the primitive cell and a Grüneisen parameter of 1.35, which is only guessed from Poisson's ratio, 0.22. No scattering of phonons was calculated."]}, "run_times": {"this_calculation": ["The learned potential PET-OMat, finite-difference Hessian to precondition DFT's relaxation, 9 runs (20 atoms): 10 to 16 s each on 4 vCPUs (AMD EPYC), summing to 2.0 min.", "VASP, MS2 relaxation in a fixed cell for the elastic constants, 5 runs (20 atoms, 40 k-points): from 18 min (6 steps) to 85 min (26 steps) on 16 vCPUs, summing to 3.1 h.", "VASP, MS2 relaxation in a fixed cell for the elastic constants, 4 runs (20 atoms, 40 k-points): from 19 min to 27 min (both of those: 12 steps) on 32 vCPUs (AMD EPYC), summing to 87 min.", "Together these used 96 vCPU-hours."]}}